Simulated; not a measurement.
{"formula": "LaPN2", "space_group": "C2/c", "property": "orbital make-up of the electronic states", "method": {"name": "r²SCAN, with Löwdin's projections of the states", "program": "our DFT code", "known_error": "In our tests on 61 crystals, our DFT code and VASP agreed within 0.05 eV on a centre and 1 point on a share nine times in ten, but another choice of orbitals often changes a share by 10 to 60% of itself, and typically moves a centre by 0.1 eV, or by 0.3 for an early metal's d and 0.7 for a metal's p."}, "notes": ["Our DFT code projects the states on free atoms' orbitals, made orthogonal by Löwdin's method, and our own script averages over energy, so counts and shares are approximate.", "A shell's centre is the mean energy of the middle 80% of its filled states, over all its element's atoms, and its marks are the means around their 10% and 90% points. Its count includes its share of the bonds, so a formally empty shell has one too.", "What a shell has below the lowest energy that is counted, as in the 2s bands of N, O and F, is left out, so its count can be short.", "Energies are from the valence-band top, and states are counted down to −12 eV. A shell may have gaps between its marks, so its centre is a mean and needn't be a level. Weight in a distant band can pull a mark far out, and the centre too.", "The shares of the highest filled and the lowest empty state are means over any states that are degenerate with them. Those within 0.3 eV can differ, since a flatter band nearby can outweigh that state.", "The rest of the states lies in shells that aren't named, such as most elements' outer s, or in no orbital, as between the atoms. Most metals' empty p shells aren't projected on, so their neighbours' counts and shares take in part of that weight.", "The d shell of La is wide enough to take in part of the neighbours' states, so its weight in the filled states can be too high.", "The f shell of La is empty in the free atom, so its count is mixed in from other states, and its weight in the filled states depends much on the projection.", "r²SCAN puts the empty f levels of La too low, so their share of the lowest empty states can be too high."], "structure": {"cell": {"a": 7.014, "b": 6.366, "c": 6.986, "beta": 116.06}, "sites": [["La", "4e", 0, 0.1502, 0.25], ["P", "4e", 0, 0.656, 0.25], ["N", "8f", 0.1208, 0.2094, 0.6435]], "relaxed_in": "r²SCAN", "starting_structure": "a calculated one from the Open Quantum Materials Database"}, "values": {"filled_shells": {"La 5d": {"electrons_per_atom": 1.3, "centre_eV": -3.19, "lower_mark_eV": -6.1, "upper_mark_eV": -1.0}, "La 4f": {"electrons_per_atom": 0.2, "centre_eV": -2.14, "lower_mark_eV": -5.0, "upper_mark_eV": -0.4}, "P 3p": {"electrons_per_atom": 2.1, "centre_eV": -4.04, "lower_mark_eV": -5.5, "upper_mark_eV": -1.2}, "N 2p": {"electrons_per_atom": 4.0, "centre_eV": -2.88, "lower_mark_eV": -5.5, "upper_mark_eV": -0.8}}, "shares_within_0.3_eV_of_the_valence_band_top_percent": {"N 2p": 58, "P 3p": 14, "La 5d": 6, "La 4f": 4, "the rest": 19}, "shares_within_0.3_eV_of_the_conduction_band_bottom_percent": {"P 3p": 44, "La 5d": 32, "N 2p": 15, "La 4f": 4, "the rest": 5}, "shares_of_the_highest_filled_state_percent": {"N 2p": 58, "P 3p": 15, "La 5d": 7, "La 4f": 3, "the rest": 17}, "shares_of_the_lowest_empty_state_percent": {"P 3p": 44, "La 5d": 36, "N 2p": 13, "La 4f": 2, "the rest": 5}}, "ground_state": {"method": "r²SCAN", "program": "our DFT code", "energy_above_hull_meV_per_atom": 203, "magnetic_order": "none"}, "notes_on_the_results": {"notes": ["The remaining notes are on the crystal's structure and ground state.", "At its size, the gap in r²SCAN is typically 20 to 40% too narrow, by our tests, and can be under half the real one."]}, "run_times": {"this_property": ["Our DFT code, r²SCAN single point with density of states (8 atoms, 144 k-points, 1,521-point k-mesh for the density of states): 13 s on 16 vCPUs (AMD EPYC)."]}}